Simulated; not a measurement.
{"formula": "K4RuO4", "space_group": "I4/m", "property": "band gap and magnetic moments under pressure", "method": {"name": "r²SCAN, from cells of slightly less and more volume with the shape and atoms relaxed, at 0 K", "program": "dft", "known_error": "In our tests of r²SCAN on nine mostly stiff crystals without moments, the gap's dE/d ln V was on average 1.0 eV from the measured one and its dE/dP 7 meV per GPa, though a soft crystal's error per GPa can be many times that, and those tests say nothing of a magnet's slopes."}, "notes": ["The remaining notes are on the crystal's structure and ground state.", "r²SCAN can choose the wrong magnetic order, or give one to a crystal that really has none."], "caution": "Some of these results are doubtful; see the notes after them.", "values": {"gap_slope_with_pressure_meV_per_GPa": 8.0, "gap_slope_with_log_volume_eV": -0.27, "least_direct_gap_slope_with_log_volume_eV": -0.34, "log_moment_slope_with_log_volume": 0.09, "hydrostatic_bulk_modulus_GPa": 33.8}, "structure": {"cell": {"a": 7.771, "c": 5.388}, "sites": [["K", "8h", 0.2052, 0.4074, 0], ["Ru", "2a", 0, 0, 0], ["O", "8h", 0.0742, 0.7676, 0]], "relaxed_in": "r²SCAN", "starting_structure": "a calculated one, made by putting other elements into a structure from the Materials Project or the Crystallography Open Database and relaxing it with the learned potential PET-OMat"}, "ground_state": {"method": "r²SCAN", "program": "dft", "energy_above_hull_meV_per_atom": 0, "band_gap_eV": 0.84, "magnetic_order": "antiferromagnetic"}, "notes_on_the_results": {"notes": ["With 2% less and more volume (steps of 0.02 in ln V), and the shape and atoms relaxed, in the same magnetic order, the pressure changes by +0.72 and −0.64 GPa, which is a bulk modulus of 33.8 GPa. Each 1% of volume changes a by 0.40% and c by 0.21%.", "The r²SCAN gap changes by +5 meV when squeezed and by −5 meV when stretched, so dE/d ln V is −0.27 eV and dE/dP is 8.0 meV per GPa.", "The least direct gap changes by +7 meV when squeezed and by −7 meV when stretched, so its dE/d ln V is −0.34 eV and its dE/dP is 10.1 meV per GPa.", "The integral of the spin density's size, which is 0.25 μB per atom, changes by −0.18% when squeezed and by +0.18% when stretched, so d ln m/d ln V is 0.09.", "A slope of under 1 eV in the volume is within the method's error, so even its sign is unsure.", "The remaining notes are on the crystal's structure and ground state.", "Without a U, the gap in r²SCAN of a compound with moments on an open d shell can be several times too narrow.", "The ground state leaves out spin–orbit coupling, which is strong on Ru, and can change or remove the moments, and with them the order and any gap."]}, "run_times": {"this_property": ["r²SCAN relaxation in a fixed cell, 11 runs (18 atoms, 144 k-points, spin-polarised): from 33 s (2 steps) to 60 s (3 steps) on 16 vCPUs (Intel Xeon), summing to 7.5 min.", "r²SCAN single point with band energies, 3 runs (18 atoms, 144 k-points, bands at 96 k-points, spin-polarised): 16 to 38 s each on 16 vCPUs, summing to 74 s.", "Together these used 2.3 vCPU-hours."]}}